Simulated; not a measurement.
{"formula": "Bi2Mg4O9", "space_group": "P-3c1", "property": "point defect", "of": {"defect": "Li on Mg's site", "site": ["Mg", "4d", "1/3", "2/3", 0.3124]}, "method": {"name": "DD-RSH-CAM supercell at one k-point, with the atoms held where r²SCAN left them after a search in PBEsol, and corrected for its size", "program": "VASP 6.6.1, with our DFT code for the band gap and the permittivities, and pydefect 0.10.1 for the correction", "known_error": "Four deep acceptors' levels were 0.4 to 1.2 eV deeper than measured."}, "notes": ["This Li has no valence electron left to give once the defect's charge is −1, so at +3 the further holes are on the host's atoms. Only the nearest neighbours are listed, so longer bonds may be left out.", "In our tests on nine oxides of Zn, Cd or main-group metals, DD-RSH-CAM's gap was always wider than the measured one, by 0.7 eV on average. So this gap may be too wide, and levels may lie nearer one edge or both than is given.", "The remaining notes are on the crystal's structure and ground state.", "The gap in r²SCAN is typically 20 to 30% too narrow, by our tests."], "caution": "Some of these results are doubtful; see the notes after them.", "values": {"host_band_gap_eV": 4.0, "stable_charges": null, "transition_levels": [{"charges": "+3/+2", "above_valence_band_eV": 0.71, "below_conduction_band_eV": 3.29}, {"charges": "+2/0", "above_valence_band_eV": null, "below_conduction_band_eV": null}, {"charges": "0/-1", "above_valence_band_eV": 2.08, "below_conduction_band_eV": 1.92}]}, "structure": {"cell": {"a": 5.287, "c": 14.23}, "sites": [["Bi", "4c", 0, 0, 0.1406], ["Mg", "4d", "1/3", "2/3", 0.0166], ["Mg", "4d", "1/3", "2/3", 0.3124], ["O", "6f", 0.2966, 0, 0.25], ["O", "12g", 0.0298, 0.3704, 0.9163]], "relaxed_in": "r²SCAN", "starting_structure": "a calculated one from the Alexandria database"}, "ground_state": {"method": "r²SCAN", "program": "our DFT code", "energy_above_hull_meV_per_atom": 0, "magnetic_order": "none"}, "notes_on_the_results": {"notes": ["Charges from +3 to −1 were calculated, in a supercell of 120 atoms whose images lie 10.6 Å apart. There, at one mean-value k-point, away from Γ, VASP relaxed 17 defect structures with PBEsol, and then, with r²SCAN, the best at each charge that the defect held. A relaxation stops, often at its first step in the second functional, once it is predicted to gain under 4 meV more in the first or 8 meV in the second, and that gain is counted. One that runs out of steps may have up to 50 meV left. The size correction (after Kumagai and Oba) uses a static permittivity of 9.8 to 13.7 by axis. Of two sites it is on the one that is lowest at a charge of −1, by 0.27 eV in PBEsol. Its other charges were started only there, and on another site its levels may differ.", "VASP then ran DD-RSH-CAM on six of the defect's structures and on the perfect cell, with the atoms held. Those are the states that were stable in r²SCAN or might become so, and the hybrid hasn't tested any other charge. The valence-band top is the perfect cell's highest level, moved by r²SCAN's step from its k-point to the true top, and the gap of 4.0 eV is DD-RSH-CAM's by our DFT code. These values leave out spin–orbit coupling, which widens the ground state's gap by 0.04 eV. DD-RSH-CAM's share of exact exchange falls from 100% at short range to 23% at long range, which is the inverse of the crystal's electronic permittivity, and is half way between at 0.4 Å.", "The study in r²SCAN has these doubts. The closed shell at a charge of +1 came out unstable beside a stable open one, from whose structure it wasn't started. So a lower form or spin of it may have been missed, and its energy and levels aren't settled. By this method a hole also traps itself in the perfect crystal, by 0.44 eV, so no more than the rest of its depth binds it to the defect. The hybrid ran only on its structures, so a level beside a charge of +1 isn't settled here either.", "As the Fermi level rises through the gap, the defect's charge seems to go from +3 to +2, then 0, then −1. (+3/+2) lies 0.71 eV above the valence-band top and 3.29 eV below the conduction-band bottom. (+2/0) isn't settled, and came out 1.61 eV above the valence-band top and 2.39 eV below the conduction-band bottom. It takes more than one electron at once (negative U), and there the charge +1 lies 0.79 eV higher. (0/−1) lies 2.08 eV above the valence-band top and 1.92 eV below the conduction-band bottom.", "Counting from the valence-band top, the study from r²SCAN's energies, in HSE06's gap of 2.8 eV, has (+2/0) unsettled at 0.63 eV; (0/−1) at 1.09 eV. That puts (0/−1) 1.76 eV below HSE06's conduction-band bottom. That study's energy at a charge of 0 isn't plain r²SCAN's, whose self-interaction tends to spread a carrier. The trapped hole's energy is taken from its orbital, as calculated in the same structure without that carrier. Not all of that study's levels are settled.", "At a charge of −1, it has 6 O at 2.07 to 2.28 Å, where Mg had 6 O at 2.07 to 2.17 Å. At a charge of 0, with one unpaired electron and 73% of the atoms' spin on one O, it has 4 O at 1.94 to 2.35 Å, where Mg had 6 O at 2.07 to 2.17 Å (of which 2 O are now 2.44 to 2.78 Å away), and lies 0.3 Å off the site. At a charge of +2, with one unpaired electron and 75% of the atoms' spin on three O, it has 4 O at 1.92 to 2.16 Å, where Mg had 6 O at 2.07 to 2.17 Å (of which 2 O are now 3.26 to 3.45 Å away), and lies 1.5 Å off the site, and one O atom has moved 1.9 Å towards the defect's site, and two O have formed a bond of 1.45 Å. At a charge of +3, it has 5 O at 1.83 to 2.32 Å, where Mg had 6 O at 2.07 to 2.17 Å (of which 1 O is now 2.69 Å away), and lies 0.7 Å off the site, and one O atom has moved 1.7 Å off its site, and two O have formed a bond of 1.44 Å.", "At a charge of +2, DD-RSH-CAM leaves a force of 1.9 eV/Å, net of any in the perfect cell, on an atom, so that state might gain up to some tenths of an eV by relaxing. With self-interaction taken out, the study in r²SCAN traps a hole 1.09 eV from the valence-band top, at a charge of 0. Methods can differ by half an eV or more on such a carrier, even on one structure."]}, "run_times": {"this_property": ["Our DFT code, r²SCAN DFPT permittivity and Born charges with their ground state (30 atoms, 50 k-points, further k-points of its own for the field's response): 38 s on 16 vCPUs (AMD EPYC).", "Our DFT code, RPA@r²SCAN dielectric matrix at one q-point with its ground state (30 atoms, 4 k-points, 1,437 empty bands, 150 eV screening cutoff): 47 s on 16 vCPUs (AMD EPYC).", "Our DFT code, DD-RSH-CAM single point (30 atoms, 36 k-points): 70 s on 16 vCPUs (AMD EPYC).", "Our DFT code, DD-RSH-CAM's screened stand-in single point with band energies (30 atoms, 36 k-points, bands at 1 k-point): 75 s on 16 vCPUs (AMD EPYC).", "Our DFT code, HSE06 single point with band energies (30 atoms, 36 k-points, bands at 1 k-point): 78 s on 16 vCPUs (AMD EPYC).", "Our DFT code, r²SCAN single point with band energies (30 atoms, 72 k-points, bands at 4 k-points): 20 s on 4 vCPUs (AMD EPYC).", "Our DFT code, r²SCAN DFPT Γ-point phonons, permittivity and Born charges with their ground state (30 atoms, 50 k-points, further k-points of its own for the field's response): 2.0 min on 16 vCPUs (AMD EPYC).", "pydefect, finite-size charge corrections, 30 runs: 2 to 5 s each on 4 vCPUs, summing to 84 s.", "Its runs, timed or not, include those on the perfect crystal, and the semilocal search for the defect's structures."]}}